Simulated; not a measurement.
{"formula": "Cr2Pd6Au", "space_group": "Fmmm", "property": "plasma frequency and Fermi velocity", "method": {"name": "r²SCAN", "program": "The DFT code and BoltzTraP2 26.3.1", "known_error": "In our tests on 28 metals, its plasma frequencies missed the measured ones by 13% in the median and were mostly too high, most of all in the magnets Fe and FeSn, at 1.7 and 2.6 times the measured."}, "notes": ["BoltzTraP2 interpolated the bands from 6424 irreducible k-points. The sums over the Fermi surface are at 300 K, without spin–orbit coupling. The plasma frequency is Drude's, unscreened. All electrons are taken to have one mean free path λ, which isn't calculated. Correlations that make electrons heavier are left out.", "These are the figures of the magnetic order that is given, and can change much with that order.", "The remaining notes are on the crystal's structure and ground state.", "r²SCAN puts the magnetic metals Cr, Fe and Co too low in energy beside many of their compounds, so one that has been made can seem unstable, most of all where that element is among its competing phases.", "r²SCAN can give a metal moments that are too large, or that the real one lacks, and can choose the wrong order."], "structure": {"cell": {"a": 3.971, "b": 11.453, "c": 11.895}, "sites": [["Cr", "8i", 0, 0, 0.3332], ["Pd", "8h", 0, 0.3333, 0], ["Pd", "16m", 0, 0.1624, 0.1694], ["Au", "4a", 0, 0, 0]], "relaxed_in": "r²SCAN", "starting_structure": "a calculated one from the Alexandria database"}, "values": {"plasma_frequency_eV": 3.08, "rms_fermi_velocity_1e5_m_per_s": 2.4, "resistivity_times_mean_free_path_1e-16_ohm_m2": 15.2, "lowest_plasma_frequency_eV": 2.64, "highest_plasma_frequency_eV": 3.51, "resistivity_times_mean_free_path_along_best_axis_1e-16_ohm_m2": 12.4, "resistivity_times_mean_free_path_along_worst_axis_1e-16_ohm_m2": 19.1}, "ground_state": {"method": "r²SCAN", "program": "dft", "energy_above_hull_meV_per_atom": 19, "magnetic_order": "antiferromagnetic"}, "notes_on_the_results": {"notes": ["The plasma frequency is 3.51 eV along c, 3.03 along b and 2.64 along a, with a root mean square of 3.08. On their own k-mesh, these sums have 0.95 states per eV and atom at the Fermi level.", "The resistivity times λ is 12.4 × 10⁻¹⁶ Ω m² along c, 15.5 along b and 19.1 along a, with a harmonic mean of 15.2."]}, "run_times": {"this_property": ["r²SCAN single point with band energies, 49 runs (18 atoms, 324 k-points, spin-polarised): from 40 s (bands at 59 k-points) to 1.9 min (bands at 279 k-points) on 16 vCPUs (AMD EPYC), summing to 69 min.", "BoltzTraP2, band interpolation and Boltzmann transport, 5 runs (18 atoms): from 6 s (24 bands, 59 irreducible k-points) to 35 s (26 bands, 2,261 irreducible k-points) on 4 vCPUs (AMD EPYC), summing to 68 s.", "BoltzTraP2, band interpolation and Boltzmann transport (18 atoms, 26 bands, 6,424 irreducible k-points): 4.7 min on 32 vCPUs (AMD EPYC).", "Together these used 21 vCPU-hours."]}}